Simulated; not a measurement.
{"series": "recombinative desorption, as the reaction changes (crystal: 4H-SiC; face: (000-1); cover of the other sites: H; site: two neighbouring top atoms)", "what_changes": "the reaction", "about": "These values are gathered from the members' own records, and the series may have further members that aren't given here. A pair of members is compared in the methods that have both. The methods disagree on it if two put it in opposite orders, each by more than any stated margin, and it's otherwise too close to tell if one is within that margin. Signs are counted likewise. A percentage is null where the mean size is within the margin. Agreement between methods doesn't show that they're right.", "quantities": [{"quantity": "the largest rise on the whole way from the reactants to the products, any desorption included, in eV", "methods_and_checks": [{"for": ["Br* + H* → HBr(g), at two neighbouring top atoms (C–Br and C–H)", "CH₃* + H* → CH₄(g), at two neighbouring top atoms (C–CH₃ and C–H)"], "about": "Plane-wave PAW DFT on slabs in VASP 6.6.1, with no zero-point terms. A learned potential proposed the structures, r²SCAN+rVV10 converged them, and any other method is a single point on those. This sort of step missed our check against measurements. Against 6 measured barriers to the desorption of H₂ from Si, Ge and diamond, and of HCl and HBr from Ge, with zero-point terms added and the lowest of our mechanisms for each, r²SCAN+rVV10 was off by 0.33 eV on average (15% of their mean size), and too high in 4. On the same structures the error was 0.34 eV (15%) in HSE06-D3(BJ), 0.43 eV (19%) in rev-vdW-DF2, 0.49 eV (21%) in RPBE. Of 8 differences over 0.3 eV between those cases, r²SCAN+rVV10 had the right sign in 8, and was off by 0.63 eV (39%) on average. Most of the references rest on desorption peaks with an assumed prefactor, and are uncertain by about 15%. The largest misses, on diamond, are each for one mechanism. These checks, and any counts of repeated searches, are from calculations in our DFT code, another code. On our DFT code's structures for 81 cases, VASP's barriers and energies differed from that code's by a mean 0.016 eV in r²SCAN+rVV10 (1.4% of their mean size), by 0.009 eV or less in HSE06-D3(BJ) and RPBE (under 1%), and by 0.031 eV in rev-vdW-DF2 (3%). In the 38 quickest of 64 cases that were repeated whole, r²SCAN+rVV10's values differed by a median 0.013 eV (1%). But three of those searches ended with another path or site, and had values up to fourfold, or 1.5 eV, apart. RPBE has no dispersion term, so can put a state that dispersion binds, as it does a large adsorbed molecule, far too high. The methods' agreement is therefore also counted without it."}, {"for": ["F* + H* → HF(g), at two neighbouring top atoms (C–F and C–H)"], "about": "Plane-wave PAW DFT on slabs in VASP 6.6.1, with no zero-point terms. A learned potential proposed the structures, r²SCAN+rVV10 converged them, and any other method is a single point on those. This sort of step missed our check against measurements. Against 6 measured barriers to the desorption of H₂ from Si, Ge and diamond, and of HCl and HBr from Ge, with zero-point terms added and the lowest of our mechanisms for each, r²SCAN+rVV10 was off by 0.33 eV on average (15% of their mean size), and too high in 4. On the same structures the error was 0.34 eV (15%) in HSE06-D3(BJ), 0.43 eV (19%) in rev-vdW-DF2, 0.49 eV (21%) in RPBE. Of 8 differences over 0.3 eV between those cases, r²SCAN+rVV10 had the right sign in 8, and was off by 0.63 eV (39%) on average. Most of the references rest on desorption peaks with an assumed prefactor, and are uncertain by about 15%. The largest misses, on diamond, are each for one mechanism. These checks, and any counts of repeated searches, are from calculations in our DFT code, another code. On our DFT code's structures for 81 cases, VASP's barriers and energies differed from that code's by a mean 0.016 eV in r²SCAN+rVV10 (1.4% of their mean size), by 0.009 eV or less in HSE06-D3(BJ) and RPBE (under 1%), and by 0.031 eV in rev-vdW-DF2 (3%). In the 38 quickest of 64 cases that were repeated whole, r²SCAN+rVV10's values differed by a median 0.013 eV (1%). But three of those searches ended with another path or site, and had values up to fourfold, or 1.5 eV, apart. RPBE has no dispersion term, so can put a state that dispersion binds, as it does a large adsorbed molecule, far too high. The methods' agreement is therefore also counted without it. A value “on a cluster” is a hybrid's on the slab, corrected to the named method on a cluster that is cut from it, and so isn't independent of that hybrid's."}], "members": [{"member": "Br* + H* → HBr(g), at two neighbouring top atoms (C–Br and C–H)", "note": "Its value was withheld."}, {"member": "CH₃* + H* → CH₄(g), at two neighbouring top atoms (C–CH₃ and C–H)", "note": "Its own record lists a doubt. One of its bonds parts where no saddle was located, so its value may be too low.", "r²SCAN+rVV10": 3.78, "HSE06-D3(BJ)": 4.04, "rev-vdW-DF2": 3.91, "RPBE": 3.58}, {"member": "F* + H* → HF(g), at two neighbouring top atoms (C–F and C–H)", "note": "Its own record lists a doubt.", "r²SCAN+rVV10": 2.97, "HSE06-D3(BJ)": 3.27, "rev-vdW-DF2": 2.93, "RPBE": 2.71, "ωB97M-V on a cluster": 3.49}], "agreement": {"margin": 0.03, "all methods but RPBE and ωB97M-V on a cluster": {"on_each_member's_sign": {"agree": 2, "disagree": 0}, "on_each_pair's_order": {"agree": 1, "disagree": 0}}, "all methods": {"on_each_member's_sign": {"agree": 2, "disagree": 0}, "on_each_pair's_order": {"agree": 1, "disagree": 0}}, "HSE06-D3(BJ) against r²SCAN+rVV10": {"on_each_member's_sign": {"agree": 2, "disagree": 0}, "on_each_pair's_order": {"agree": 1, "disagree": 0}, "mean_difference": 0.28, "mean_absolute_difference_as_percent_of_the_mean_size": 8.3, "mean_absolute_difference_in_changes_between_members_as_percent_of_their_mean_size": 4.9}, "rev-vdW-DF2 against r²SCAN+rVV10": {"on_each_member's_sign": {"agree": 2, "disagree": 0}, "on_each_pair's_order": {"agree": 1, "disagree": 0}, "mean_difference": 0.045, "mean_absolute_difference_as_percent_of_the_mean_size": 2.5, "mean_absolute_difference_in_changes_between_members_as_percent_of_their_mean_size": 21.0}, "RPBE against r²SCAN+rVV10": {"on_each_member's_sign": {"agree": 2, "disagree": 0}, "on_each_pair's_order": {"agree": 1, "disagree": 0}, "mean_difference": -0.23, "mean_absolute_difference_as_percent_of_the_mean_size": 6.8, "mean_absolute_difference_in_changes_between_members_as_percent_of_their_mean_size": 7.4}}}, {"quantity": "the reaction energy, in eV", "methods_and_checks": [{"for": ["Br* + H* → HBr(g), at two neighbouring top atoms (C–Br and C–H)", "CH₃* + H* → CH₄(g), at two neighbouring top atoms (C–CH₃ and C–H)"], "about": "Plane-wave PAW DFT on slabs in VASP 6.6.1, with no zero-point terms. A learned potential proposed the structures, r²SCAN+rVV10 converged them, and any other method is a single point on those. This sort of step missed our check against measurements. Against 6 measured barriers to the desorption of H₂ from Si, Ge and diamond, and of HCl and HBr from Ge, with zero-point terms added and the lowest of our mechanisms for each, r²SCAN+rVV10 was off by 0.33 eV on average (15% of their mean size), and too high in 4. On the same structures the error was 0.34 eV (15%) in HSE06-D3(BJ), 0.43 eV (19%) in rev-vdW-DF2, 0.49 eV (21%) in RPBE. Of 8 differences over 0.3 eV between those cases, r²SCAN+rVV10 had the right sign in 8, and was off by 0.63 eV (39%) on average. Most of the references rest on desorption peaks with an assumed prefactor, and are uncertain by about 15%. The largest misses, on diamond, are each for one mechanism. These checks, and any counts of repeated searches, are from calculations in our DFT code, another code. On our DFT code's structures for 81 cases, VASP's barriers and energies differed from that code's by a mean 0.016 eV in r²SCAN+rVV10 (1.4% of their mean size), by 0.009 eV or less in HSE06-D3(BJ) and RPBE (under 1%), and by 0.031 eV in rev-vdW-DF2 (3%). In the 38 quickest of 64 cases that were repeated whole, r²SCAN+rVV10's values differed by a median 0.013 eV (1%). But three of those searches ended with another path or site, and had values up to fourfold, or 1.5 eV, apart. RPBE has no dispersion term, so can put a state that dispersion binds, as it does a large adsorbed molecule, far too high. The methods' agreement is therefore also counted without it."}, {"for": ["F* + H* → HF(g), at two neighbouring top atoms (C–F and C–H)"], "about": "Plane-wave PAW DFT on slabs in VASP 6.6.1, with no zero-point terms. A learned potential proposed the structures, r²SCAN+rVV10 converged them, and any other method is a single point on those. This sort of step missed our check against measurements. Against 6 measured barriers to the desorption of H₂ from Si, Ge and diamond, and of HCl and HBr from Ge, with zero-point terms added and the lowest of our mechanisms for each, r²SCAN+rVV10 was off by 0.33 eV on average (15% of their mean size), and too high in 4. On the same structures the error was 0.34 eV (15%) in HSE06-D3(BJ), 0.43 eV (19%) in rev-vdW-DF2, 0.49 eV (21%) in RPBE. Of 8 differences over 0.3 eV between those cases, r²SCAN+rVV10 had the right sign in 8, and was off by 0.63 eV (39%) on average. Most of the references rest on desorption peaks with an assumed prefactor, and are uncertain by about 15%. The largest misses, on diamond, are each for one mechanism. These checks, and any counts of repeated searches, are from calculations in our DFT code, another code. On our DFT code's structures for 81 cases, VASP's barriers and energies differed from that code's by a mean 0.016 eV in r²SCAN+rVV10 (1.4% of their mean size), by 0.009 eV or less in HSE06-D3(BJ) and RPBE (under 1%), and by 0.031 eV in rev-vdW-DF2 (3%). In the 38 quickest of 64 cases that were repeated whole, r²SCAN+rVV10's values differed by a median 0.013 eV (1%). But three of those searches ended with another path or site, and had values up to fourfold, or 1.5 eV, apart. RPBE has no dispersion term, so can put a state that dispersion binds, as it does a large adsorbed molecule, far too high. The methods' agreement is therefore also counted without it. A value “on a cluster” is a hybrid's on the slab, corrected to the named method on a cluster that is cut from it, and so isn't independent of that hybrid's."}], "members": [{"member": "Br* + H* → HBr(g), at two neighbouring top atoms (C–Br and C–H)", "note": "Its own record lists a doubt.", "r²SCAN+rVV10": 3.66, "HSE06-D3(BJ)": 3.94, "rev-vdW-DF2": 3.84, "RPBE": 3.11}, {"member": "CH₃* + H* → CH₄(g), at two neighbouring top atoms (C–CH₃ and C–H)", "note": "Its own record lists a doubt.", "r²SCAN+rVV10": 3.32, "HSE06-D3(BJ)": 3.59, "rev-vdW-DF2": 3.51, "RPBE": 2.8}, {"member": "F* + H* → HF(g), at two neighbouring top atoms (C–F and C–H)", "note": "Its own record lists a doubt.", "r²SCAN+rVV10": 2.75, "HSE06-D3(BJ)": 2.82, "rev-vdW-DF2": 2.93, "RPBE": 2.49}], "agreement": {"margin": 0.03, "all methods but RPBE": {"on_each_member's_sign": {"agree": 3, "disagree": 0}, "on_each_pair's_order": {"agree": 3, "disagree": 0}}, "all methods": {"on_each_member's_sign": {"agree": 3, "disagree": 0}, "on_each_pair's_order": {"agree": 3, "disagree": 0}}, "HSE06-D3(BJ) against r²SCAN+rVV10": {"on_each_member's_sign": {"agree": 3, "disagree": 0}, "on_each_pair's_order": {"agree": 3, "disagree": 0}, "mean_difference": 0.207, "mean_absolute_difference_as_percent_of_the_mean_size": 6.4, "mean_absolute_difference_in_changes_between_members_as_percent_of_their_mean_size": 23.1}, "rev-vdW-DF2 against r²SCAN+rVV10": {"on_each_member's_sign": {"agree": 3, "disagree": 0}, "on_each_pair's_order": {"agree": 3, "disagree": 0}, "mean_difference": 0.183, "mean_absolute_difference_as_percent_of_the_mean_size": 5.7, "mean_absolute_difference_in_changes_between_members_as_percent_of_their_mean_size": 1.1}, "RPBE against r²SCAN+rVV10": {"on_each_member's_sign": {"agree": 3, "disagree": 0}, "on_each_pair's_order": {"agree": 3, "disagree": 0}, "mean_difference": -0.443, "mean_absolute_difference_as_percent_of_the_mean_size": 13.7, "mean_absolute_difference_in_changes_between_members_as_percent_of_their_mean_size": 31.9}}}]}